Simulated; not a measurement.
{"formula": "NaUBr6", "space_group": "C2", "property": "magnetic ground state among collinear orders", "method": {"name": "r²SCAN+U (U = 1 eV on uranium)", "program": "dft", "known_error": "On oxides and halides of Ce and uranium we have tested it on only two measured magnets, which are too few to give its error."}, "notes": ["The moments are spins alone, and a site's is that within a sphere whose radius is about 0.4 of its atom's shortest bond.", "A label such as Br1 counts that element's sites, in the structure's order.", "The values with spin–orbit coupling rest on a further run, with no atom moved and the spins started along c. All the others leave it out. A small change in an actinide's spin doesn't show that the coupling matters little.", "The moments on uranium are the spins alone, without the orbital moment, which opposes the spin and is usually as large or larger. The real moments on uranium, and their order, may be quite different, or they may vanish.", "In our tests on UO₂, CeO₂ and CeF₃, the gap in r²SCAN+U was about 1 to 3 eV too narrow (against the measured gaps in Chen and Kaltsoyannis, J. Phys. Chem. C 126, 11426, 2022; Lukens et al., Chemical Science, 2023; and Itoh et al., Journal of Luminescence, 2009).", "With spin–orbit coupling a gap in r²SCAN+U is usually too narrow, so it needn't be nearer the real one than the gap without."], "caution": "Some of these results are doubtful; see the notes after them.", "structure": {"cell": {"a": 7.067, "b": 12.261, "c": 7.153, "beta": 110.72}, "sites": [["Na", "2a", 0, 0, 0], ["U", "2b", 0, 0.1748, 0.5], ["Br", "4c", 0.2356, 0.3288, 0.7374], ["Br", "4c", 0.2367, 0.0186, 0.7364], ["Br", "4c", 0.2352, 0.1734, 0.2747]], "relaxed_in": "r²SCAN+U (U = 1 eV on uranium)", "starting_structure": "a calculated one, made by putting other elements into a structure from the Materials Project or the Crystallography Open Database and relaxing it with the learned potential PET-OMat"}, "values": {"magnetic_order": "antiferromagnetic", "kind_of_order_is_decided_in_this_method": true, "net_moment_μB_per_formula_unit": 0.0, "site_moments_μB": {"U": [1.24, -1.24], "Br1": [0.05, -0.05], "Br2": [0.05, -0.05], "Br3": [0.05, -0.05]}, "with_spin_orbit": {"sizes_of_spin_moments_μB": {"U": 1.13}}, "without_it_on_the_same_k_points": {"sizes_of_spin_moments_μB": {"U": 1.24}}, "list_of_orders": [{"order": "the ground state's order (spins opposed in 2/3 of the U–U pairs at 7.07 Å and all at 7.15 Å)", "energy_meV_per_magnetic_atom": -0.5}, {"order": "spins opposed in 2/3 of the U–U pairs at 7.07 Å and none at 7.15 Å", "energy_meV_per_magnetic_atom": -0.5}, {"order": "spins opposed in none of the U–U pairs at 7.07 Å and all at 7.15 Å", "energy_meV_per_magnetic_atom": -0.4}, {"order": "parallel spins", "energy_meV_per_magnetic_atom": 0}]}, "ground_state": {"method": "r²SCAN+U", "program": "dft", "energy_above_hull_meV_per_atom": 12}, "notes_on_the_results": {"notes": ["By their coarse meshes of k-points, the list's energies can be several meV off.", "The crystal lies 12 meV per atom above another structure of this formula, one built by analogy with a form of BaUI₆, in space group C2/c.", "Spins are opposed in 2/3 of the U–U pairs at 7.07 Å and in all at 7.15 Å. With its spins parallel, the net moment is 1.00 μB per formula unit, which counts the spin outside the spheres too. The spins lie 7.1 Å or more apart and hardly couple, so they would be paramagnetic at all but the lowest temperatures.", "This is the lowest state found from seven collinear starts. The list's distances and energies, per U, are from rougher runs with fewer k-points, on the structure relaxed from parallel spins. With the full k-points, and relaxed only where that promised a gain, this state lies 0.5 meV per U below parallel spins. Relaxing this order promised next to no gain, so its structure is the one to which the parallel start relaxed. The list leaves out the state without moments, which lies at +944.", "The electrons with a U may settle in several states, and this is the lowest that a search found in this cell."]}}